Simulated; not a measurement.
{"formula": "MnTaS4", "space_group": "C2/m", "property": "magnetic ground state among collinear orders", "method": {"name": "r²SCAN+rVV10", "program": "dft", "known_error": "On metals of V to Ni other than oxides and halides in our tests, it told rightly whether a magnet has a net moment or is an antiferromagnet in 82 of 96, made strong magnets' net moments 14% too large on average, and gave moments to 13 of 22 that have no magnetic order. Its competing phases and elements may have used any of our builds. Put on one zero, their energies agreed within 0.13 meV per atom in nine of ten, but about one magnetic run in fifty ended in another state."}, "notes": ["The moments are spins alone, and a site's is that within a sphere whose radius is about 0.4 of its atom's shortest bond.", "A label such as S1 counts that element's sites, in the structure's order.", "The values with spin–orbit coupling rest on a further run, with no atom moved and the spins started along c. All the others leave it out.", "The polarisation is averaged over about 0.1 eV.", "Moments that are too large can reverse the polarisation's sign, as they do in iron.", "In our tests, without rVV10, r²SCAN made most magnetic metals' net moments too large, a few by over half. A weak moment can be several times too large, and even a large one may not be real.", "Without a U, r²SCAN+rVV10 can turn an insulating sulfide or selenide with moments into a metal, as r²SCAN did GaV₄S₈ in our tests, though most such metals had no gap in HSE06 either."], "caution": "Some of these results are doubtful; see the notes after them.", "values": {"magnetic_order": "ferromagnetic", "kind_of_order_is_decided_in_this_method": true, "net_moment_μB_per_formula_unit": 3.85, "magnetisation_T": 0.38, "site_moments_μB": {"Mn": 3.53, "Ta": 0.14, "S1": -0.03, "S2": -0.04}, "spin_polarisation_at_fermi_level_percent": 49, "with_spin_orbit": {"sizes_of_spin_moments_μB": {"Mn": 3.53}, "net_spin_moment_μB_per_formula_unit": 3.84}, "without_it_on_the_same_k_points": {"sizes_of_spin_moments_μB": {"Mn": 3.53}, "net_spin_moment_μB_per_formula_unit": 3.85}, "list_of_orders": [{"order": "parallel spins", "energy_meV_per_magnetic_atom": 0}, {"order": "spins opposed in none of the Mn–Mn pairs at 3.45 Å, none at 5.93 Å and half at 6.67 Å", "energy_meV_per_magnetic_atom": 8.3}, {"order": "spins opposed in none of the Mn–Mn pairs at 3.45 Å, none at 5.93 Å and all at 6.67 Å", "energy_meV_per_magnetic_atom": 15.5}, {"order": "spins opposed in all of the Mn–Mn pairs at 3.45 Å, all at 5.93 Å and half at 6.67 Å", "energy_meV_per_magnetic_atom": 33}]}, "structure": {"cell": {"a": 12.972, "b": 3.45, "c": 5.933, "beta": 117.68}, "sites": [["Mn", "2a", 0, 0, 0], ["Ta", "2d", 0, 0.5, 0.5], ["S", "4i", 0.1234, 0, 0.4504], ["S", "4i", 0.3787, 0, 0.045]], "relaxed_in": "r²SCAN+rVV10", "starting_structure": "a calculated one from the Alexandria database"}, "ground_state": {"method": "r²SCAN+rVV10", "program": "dft", "energy_above_hull_meV_per_atom": 26}, "notes_on_the_results": {"notes": ["By their coarse meshes of k-points, the list's energies can be several meV off.", "This is the lowest state found from 12 collinear starts. The list's distances and energies, per Mn, are from rougher runs with fewer k-points, on the structure relaxed from parallel spins. With the two compared states relaxed and with the full k-points, the best other state of short period (spins opposed in none of the pairs at 3.45 Å, none at 5.93 Å and all at 6.67 Å) lies 16.5 meV per Mn higher. An order that turns over less often, as with two layers up and two down, or unevenly, as with one spin in four, lies closer to parallel spins, at +7.0 meV per Mn with the full k-points, but isn't counted as the best other state. The list leaves out further states, from +53 up."]}}